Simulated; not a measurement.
{"material": "amorphous Si₅₃Al₄₇ oxynitride with 37% N", "nominal_atomic_percent": {"Al": 18.88, "N": 22.14, "O": 37.69, "Si": 21.29}, "how_its_cells_were_made": "The learned potential PET-MAD-S 1.6 cooled 6 melts of about 100 atoms (starting temperature 3700 to 4300 K) at 81 to 95 K/ps, with its pressure corrected to DFT's, to 45% of their starting temperature, and then to 300 K in a few ps. VASP, in r²SCAN+rVV10 without spin, then relaxed each glass's atoms and volume at 0 K. Springs kept the hot anions from pairing. So fast a quench leaves more disorder than a real glass has, and the composition may really crystallise or unmix.", "cell": "Number 5 of 6. One cell's values scatter about the glass's.", "atoms_in_the_cell": {"Al": 19, "N": 21, "O": 37, "Si": 20}, "structure": {"method": "A learned potential's quench, last relaxed in r²SCAN+rVV10 by our DFT code.", "cubic_cell_side_angstrom": 10.402, "positions_angstrom": {"Al": [[2.06, 3.14, 2.95], [7.61, 8.04, 2.05], [3.13, 2.52, 5.81], [6.39, 9.44, 9.75], [8.57, 7.36, 9.2], [1.13, 0.28, 3.09], [10.01, 6.93, 4.15], [6.46, 7.07, 4.48], [6.0, 6.04, 8.57], [0.05, 8.89, 0.36], [0.36, 1.59, 5.28], [3.79, 0.93, 9.79], [4.8, 6.98, 0.79], [3.32, 10.1, 5.2], [4.13, 4.69, 6.79], [8.72, 0.95, 10.21], [8.1, 4.16, 9.99], [10.02, 3.06, 7.62], [9.61, 6.03, 1.2]], "N": [[10.12, 0.02, 9.75], [6.45, 3.21, 10.26], [3.67, 10.14, 0.87], [9.83, 1.06, 3.53], [3.82, 1.0, 6.41], [5.54, 7.13, 7.16], [1.69, 8.31, 10.14], [7.4, 8.6, 8.46], [3.7, 2.84, 9.7], [8.97, 7.75, 0.66], [8.33, 3.65, 3.73], [7.44, 0.57, 4.08], [10.06, 4.87, 10.2], [7.1, 0.42, 0.27], [0.96, 9.41, 7.53], [0.92, 2.59, 9.2], [1.49, 10.38, 4.88], [6.01, 9.75, 6.13], [5.53, 4.27, 7.96], [4.94, 5.63, 10.07], [4.51, 0.11, 3.77]], "O": [[7.58, 7.65, 5.69], [7.49, 2.23, 2.03], [3.49, 8.26, 8.2], [8.95, 8.65, 3.34], [9.35, 5.68, 5.13], [7.4, 6.36, 3.1], [0.62, 7.81, 5.21], [5.01, 6.1, 4.4], [6.17, 8.12, 0.74], [5.14, 0.15, 8.74], [9.47, 9.91, 5.69], [0.9, 3.24, 1.68], [7.37, 4.22, 6.12], [2.51, 1.39, 2.59], [2.37, 0.26, 8.96], [1.19, 9.35, 1.93], [3.16, 6.08, 6.71], [0.04, 6.24, 2.65], [5.85, 4.25, 2.86], [9.61, 2.94, 5.81], [2.03, 5.09, 9.15], [3.54, 8.44, 5.6], [10.21, 7.02, 8.65], [8.08, 4.93, 1.29], [0.39, 1.47, 7.14], [6.4, 1.83, 7.1], [4.98, 1.77, 1.6], [6.36, 8.6, 3.51], [1.73, 2.71, 4.7], [9.14, 2.58, 0.24], [8.3, 3.19, 8.29], [7.67, 5.79, 9.11], [3.46, 7.59, 1.68], [4.36, 3.76, 5.24], [0.1, 4.7, 7.48], [3.27, 4.35, 2.98], [2.81, 3.5, 7.25]], "Si": [[5.31, 0.61, 7.09], [4.01, 0.66, 2.26], [5.04, 3.95, 9.7], [0.22, 3.29, 0.24], [8.88, 10.06, 4.19], [6.44, 1.88, 0.88], [6.03, 10.01, 4.36], [4.59, 4.66, 3.83], [8.26, 1.96, 3.38], [3.91, 7.48, 6.81], [6.74, 8.34, 6.91], [0.45, 5.55, 8.79], [0.61, 9.23, 5.89], [6.88, 3.34, 7.39], [7.4, 4.69, 2.73], [2.37, 3.5, 8.86], [0.77, 0.58, 8.5], [2.11, 8.91, 8.64], [2.6, 8.8, 1.07], [8.76, 4.23, 5.25]]}}, "density": {"method": "The volume that VASP's r²SCAN+rVV10 gave after the learned potential's quench.", "known_error": "It was 4% from the measured density (root mean square) in 45 oxide glasses and dense films.", "g_per_cm3": 2.89}, "thermal_conductivity": {"method": "Calculated by the harmonic theory of Allen and Feldman, in r²SCAN+rVV10 without spin, by our plane-wave PAW DFT code. That relaxed the cell's atoms again at its volume, to 0.003 eV/Å, and found its force constants by perturbation theory, at 500 eV and Γ. They were interpolated to 4×4×4 wavevectors, with the long-ranged forces of the Born charges. A mode's diffusivity sums its couplings to the others by the heat flux, and we gave that sum's delta function a Gaussian's standard deviation of 1.7 meV, which is four spacings of the lower half of the modes. The modes have Bose–Einstein statistics, and the structure is frozen at every temperature. Anharmonicity, the long free paths of sound waves, any electrons' heat and a film's interfaces are left out.", "known_error": "It usually reads low, and it failed its check on films. For about 55 bulk oxide glasses at room temperature, it gave a median 0.8 of the measured value, and 0.65 to 1.1 for eight in ten. About a quarter of those were measured as diffusivities, which we multiplied by our own heat capacities. For 19 oxide and nitride films the median was 0.8 too, but that range was 0.5 to 1.6, and it predicted the changes between one laboratory's films no better than assuming none. In–Zn and In–Ga–Zn oxides read 0.45 to 0.75, and no oxide of Hf or Zr could be checked. Other temperatures are nearly unchecked, and the cold values can be much lower still, as Si₃N₄'s was at 100 K.", "at_300_k_w_per_m_k": 1.2, "along_x_y_and_z_at_300_k_w_per_m_k": [1.19, 1.26, 1.17], "by_temperature_w_per_m_k": {"100 K": 0.472, "150 K": 0.739, "200 K": 0.941, "250 K": 1.09, "300 K": 1.2, "400 K": 1.35, "500 K": 1.44, "600 K": 1.5}}, "dielectric_response": {"method": "Perturbation theory in r²SCAN+rVV10 by our DFT code, on a shifted 2×2×2 mesh, with the ions' part from the harmonic modes at Γ. One soft mode can dominate that part in a cell.", "known_error": "These weren't themselves checked against measurements. In 356 oxide cells both constants were a median 2% above those of a method in VASP, whose static constant erred by about 25% against measured oxides. That one was 1.6 to 1.8 times too high for five of nine films with much La or Zr, and only 0.4 to 0.6 of the four highest measured constants, those of Nb₂O₅, SrTa₂O₆, LaLuO₃ and a bismuth borate.", "electronic_dielectric_constant": 3.12, "static_dielectric_constant": 7.45, "mean_born_charges_e": {"Al": 2.74, "N": -2.22, "O": -1.87, "Si": 3.18}}, "run_times": ["r²SCAN+rVV10 relaxation, perturbation theory with a field and Allen–Feldman sums in our DFT code (97 atoms): 310 s on 16 vCPUs (AMD EPYC)."]}